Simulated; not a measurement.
{"formula": "Zn2TeS", "space_group": "Cm", "property": "phonon spectrum", "method": {"name": "harmonic phonons by finite displacements in r²SCAN", "program": "The DFT code for the forces and phonopy 4.13 for the dynamical matrices, with our own scripts for the force constants, their interpolation and the sums", "known_error": "In our tests of r²SCAN on insulators without moments, the highest optical frequency at Γ, without any longitudinal shift, was typically 1.3% from the measured one (91 crystals) and the entropy at 298 K 1.2% (62), with nine in ten within about 6 and 4%, but one soft polar mode was 30% too low. Those tests had phonopy's usual interpolation, and not this one, which hasn't been tested against measurement. It's least sure for the softest sound waves, which it can make too stiff or too soft, and so for the displacements, above all in layers, chains or molecules."}, "notes": ["The force constants are from frozen waves at 6 distinct wavevectors, on a superlattice that is at least 8 Å across.", "The LO–TO splitting is from Born charges and ε∞ found by perturbation theory with r²SCAN.", "The optical frequencies at Γ are without the shift of the longitudinal modes.", "On a superlattice under 10 Å across the displacements may be off by 5% or more, since it has few of the long waves on which they rest.", "The sums over the modes are given whether or not the crystal survives to each temperature, and leave out anharmonicity and thermal expansion.", "An instability between the calculated wavevectors could be missed, as could a weak one to a uniform strain.", "The Debye temperature is that of a Debye spectrum with the same mean frequency, and can lie far from the usual one, which rests on the sound waves.", "Wavevectors q are in the reciprocal axes of the conventional cell.", "The values leave out spin–orbit coupling.", "The remaining notes are on the crystal's structure and ground state.", "The gap in r²SCAN is typically 20 to 30% too narrow, by our tests."], "values": {"has_imaginary_modes": false, "highest_frequency_cm-1": 321, "optical_frequencies_at_gamma_cm-1": [49, 55, 69, 76, 87, 92, 151, 160, 170, 176, 182, 185, 187, 187, 195, 245, 256, 266, 284, 288, 305], "highest_longitudinal_frequency_at_gamma_cm-1": 321, "frequencies_at_zone_boundary_cm-1": {"q = (1, 0, 0)": [40, 43, 44, 44, 56, 60, 72, 76, 115, 118, 171, 173, 180, 185, 187, 189, 192, 195, 245, 256, 271, 285, 303, 309], "q = (1, 0, 1/2)": [44, 53, 61, 65, 66, 74, 77, 82, 119, 130, 138, 151, 180, 182, 183, 186, 197, 202, 245, 258, 277, 290, 302, 318], "q = (0, 0, 1/2)": [45, 49, 51, 58, 66, 78, 87, 90, 98, 111, 152, 168, 176, 183, 184, 186, 192, 204, 247, 256, 277, 293, 297, 319], "q = (1/2, 1/2, 1/2)": [52, 54, 64, 69, 69, 75, 90, 96, 148, 157, 164, 175, 182, 185, 187, 188, 193, 197, 265, 269, 276, 287, 291, 300], "q = (1/2, 1/2, 0)": [59, 69, 73, 80, 82, 86, 95, 98, 140, 150, 161, 165, 178, 182, 185, 186, 188, 195, 269, 274, 281, 288, 295, 305]}, "dispersion_cm-1": {"(ζ, 0, 0)": {"ζ = 0": [0, 0, 0, 49, 55, 69, 76, 87, 92, 151, 161, 170, 177, 184, 185, 187, 190, 201, 245, 256, 270, 288, 304, 314], "ζ = 1/4*": [14, 14, 31, 49, 55, 67, 76, 83, 90, 152, 163, 169, 177, 183, 185, 187, 191, 201, 245, 256, 270, 288, 304, 313], "ζ = 1/2*": [26, 26, 48, 53, 57, 64, 74, 76, 86, 149, 165, 171, 179, 182, 185, 187, 192, 200, 245, 256, 271, 287, 304, 311], "ζ = 3/4*": [35, 36, 45, 49, 60, 61, 72, 76, 95, 136, 169, 173, 180, 185, 185, 187, 192, 197, 245, 256, 271, 285, 303, 310], "ζ = 1": [40, 43, 44, 44, 56, 60, 72, 76, 115, 118, 171, 173, 180, 185, 187, 189, 192, 195, 245, 256, 271, 285, 303, 309]}, "(0, ζ, 0)": {"ζ = 0": [0, 0, 0, 49, 55, 69, 76, 87, 92, 151, 160, 170, 176, 182, 186, 187, 195, 196, 255, 266, 284, 286, 288, 305], "ζ = 1/4*": [38, 52, 63, 69, 74, 83, 89, 102, 106, 153, 162, 165, 176, 180, 183, 188, 189, 196, 262, 270, 281, 287, 291, 304], "ζ = 1/2*": [58, 66, 70, 81, 83, 89, 94, 98, 138, 152, 156, 171, 175, 182, 184, 187, 190, 194, 268, 277, 280, 290, 293, 305], "ζ = 3/4*": [54, 55, 65, 66, 72, 77, 93, 100, 124, 127, 165, 167, 177, 182, 184, 185, 191, 197, 260, 266, 274, 288, 300, 303], "ζ = 1": [40, 43, 44, 44, 56, 60, 72, 76, 115, 118, 171, 173, 180, 185, 187, 189, 192, 195, 245, 256, 271, 285, 303, 309]}, "(0, 0, ζ)": {"ζ = 0": [0, 0, 0, 49, 55, 69, 76, 87, 92, 152, 162, 170, 178, 183, 185, 187, 191, 201, 245, 256, 275, 286, 298, 318], "ζ = 1/8*": [14, 15, 26, 50, 60, 68, 76, 83, 94, 146, 163, 170, 177, 183, 185, 187, 191, 201, 245, 256, 276, 287, 298, 318], "ζ = 1/4*": [28, 28, 51, 52, 68, 69, 77, 77, 97, 135, 160, 171, 176, 183, 184, 187, 191, 202, 246, 256, 276, 289, 297, 318], "ζ = 3/8*": [39, 41, 52, 64, 67, 76, 78, 84, 98, 121, 155, 169, 176, 184, 184, 186, 192, 203, 247, 256, 276, 292, 297, 319], "ζ = 1/2": [45, 49, 51, 58, 66, 78, 87, 90, 98, 111, 152, 168, 176, 183, 184, 186, 192, 204, 247, 256, 277, 293, 297, 319]}}, "density_of_states": {"bin_width_cm-1": 20, "percent_of_modes": [0, 1, 9, 14, 9, 3, 3, 5, 10, 21, 0, 0, 3, 9, 8, 5, 0]}, "mean_frequency_cm-1": 165, "mean_frequency_by_element_cm-1": {"Zn": 142, "Te": 122, "S": 254}, "debye_temperature_of_the_mean_frequency_K": 316, "widest_gap_cm-1": 41, "branch_groups": [{"branches": 18, "range_cm-1": [0, 204], "kinetic_energy_percent": {"Zn": 62, "Te": 33}}, {"branches": 6, "range_cm-1": [245, 321], "kinetic_energy_percent": {"S": 84, "Zn": 15}}], "zero_point_energy_meV_per_atom": 30.7, "vibrational_free_energy_meV_per_atom": {"50 K": 30, "100 K": 25, "200 K": 4, "298 K": -27, "600 K": -167, "1000 K": -411}, "vibrational_entropy_J_per_K_mol_atoms": {"50 K": 4.7, "100 K": 13.0, "200 K": 26.3, "298 K": 35.3, "600 K": 52.2, "1000 K": 64.8}, "isochoric_heat_capacity_J_per_K_mol_atoms": {"50 K": 8.1, "100 K": 15.9, "200 K": 21.8, "298 K": 23.4, "600 K": 24.5, "1000 K": 24.8}, "isochoric_specific_heat_at_298_K_J_per_g_K": 0.322, "mean_on_site_force_constant_N_per_m": {"Zn": 94, "Te": 137, "S": 131}, "rms_displacement_along_one_axis_at_298_K_Å": {"Zn": 0.114, "Te": 0.099, "S": 0.096}, "rms_displacement_along_one_axis_at_0_K_Å": {"Zn": 0.049, "Te": 0.038, "S": 0.051}, "rms_displacement_by_axis_at_298_K_Å": {"Zn": {"a": 0.111, "b": 0.116, "c": 0.113}, "Te": {"a": 0.098, "b": 0.101, "c": 0.097}, "S": {"a": 0.094, "b": 0.096, "c": 0.099}}}, "structure": {"cell": {"a": 13.464, "b": 4.078, "c": 7.037, "beta": 100.39}, "sites": [["Zn", "2a", 0, 0, 0], ["Zn", "2a", 0.2278, 0, 0.748], ["Zn", "2a", 0.4718, 0, 0.4433], ["Zn", "2a", 0.7437, 0, 0.2031], ["Te", "2a", 0.4256, 0, 0.7915], ["Te", "2a", 0.6692, 0, 0.5256], ["S", "2a", 0.1784, 0, 0.0482], ["S", "2a", 0.921, 0, 0.275]], "relaxed_in": "r²SCAN", "starting_structure": "a calculated one from the Alexandria database"}, "ground_state": {"method": "r²SCAN", "program": "dft", "energy_above_hull_meV_per_atom": 50, "magnetic_order": "none"}, "notes_on_the_results": {"notes": ["For the interpolation, each force constant, apart from the dipoles' part, which is summed by Ewald's method, is shared among its pair's periodic images, with weights that fall as the seventh power of their distance, and the shares are then adjusted to meet Born and Huang's conditions of rotational invariance and zero stress. That leaves the modes at the superlattice's own wavevectors as they were calculated.", "The zone's boundary is listed only where a wave doubles the cell. The softest mode there has 58% of its kinetic energy on Te and 40% on Zn, and moves the atoms mostly along b.", "The dispersion's lines are in the reciprocal axes of the conventional cell, and run from Γ up to the wave that doubles the primitive cell. A point with * is interpolated, which is least sure for the lowest branches, and can make a real mode imaginary, or an imaginary one real. At ζ = 0 the longitudinal modes have their shift for that direction. On a superlattice under 10 Å across, a low mode with * can be off by half or more, as one was in our test of HfVGe."]}, "run_times": {"this_property": ["r²SCAN single point, 33 runs (8 atoms, 128 k-points): 19 to 29 s each on 4 vCPUs (AMD EPYC), summing to 14 min.", "r²SCAN single point, 98 runs (16 atoms, 64 k-points): 8 to 21 s each on 16 vCPUs (AMD EPYC), summing to 23 min.", "r²SCAN DFPT permittivity and Born charges with their ground state (8 atoms, 80 k-points, 640-point k-mesh for the density and further k-points of its own for the field's response): 1.8 min on 16 vCPUs (AMD EPYC).", "phonopy, phonon spectrum and thermal properties from given force constants (8 atoms): 3 s on 4 vCPUs (AMD EPYC).", "phonopy, phonon spectrum and thermal properties from given force constants (8 atoms): 14 s on 1 vCPU (Intel Xeon).", "phonopy, phonon density of states from given force constants (8 atoms): 6 s on 1 vCPU (Intel Xeon).", "phonopy, phonon dispersion from given force constants (8 atoms): 1 s on 1 vCPU (Intel Xeon).", "Together these used 7.4 vCPU-hours."]}}